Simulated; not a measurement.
{"formula": "Mo2Mn3Fe", "space_group": "P6_3/mmc", "property": "magnetic ground state among collinear orders", "method": {"name": "r²SCAN", "program": "dft", "known_error": "On metals of V to Ni other than oxides and halides in our tests, it told rightly whether a magnet has a net moment or is an antiferromagnet in 82 of 96, made strong magnets' net moments 14% too large on average, and gave moments to 13 of 22 that have no magnetic order. Its competing phases and elements may have used any of our builds. Put on one zero, their energies agreed within 0.13 meV per atom in nine of ten, but about one magnetic run in fifty ended in another state."}, "notes": ["The moments are spins alone, and a site's is that within a sphere whose radius is about 0.4 of its atom's shortest bond.", "Moments that are too large can reverse the polarisation's sign, as they do in iron.", "r²SCAN puts the magnetic metals Cr, Fe and Co too low in energy beside many of their compounds, so one that has been made can seem unstable, most of all where that element is among its competing phases.", "In our tests r²SCAN made most magnetic metals' net moments too large, a few by over half. A weak moment can be several times too large, and even a large one may not be real."], "caution": "Some of these results are doubtful; see the notes after them.", "structure": {"cell": {"a": 4.777, "c": 7.826}, "sites": [["Mo", "4f", "1/3", "2/3", 0.0652], ["Mn", "6h", 0.8296, 0.6592, 0.25], ["Fe", "2a", 0, 0, 0]], "relaxed_in": "r²SCAN", "starting_structure": "a calculated one from the Open Quantum Materials Database"}, "values": {"magnetic_order": "ferrimagnetic", "kind_of_order_is_decided_in_this_method": true, "net_moment_μB_per_formula_unit": 0.7, "magnetisation_T": 0.11, "site_moments_μB": {"Mn": [2.36, -2.35], "Fe": -1.84}, "spin_polarisation_at_fermi_level_percent": -16, "list_of_orders": [{"order": "the ground state's order (spins opposed in 2/3 of the Mn–Mn pairs at 2.34 Å, 2/3 of the Fe–Mn pairs at 2.41 Å and 2/3 at 4.12 Å)", "energy_meV_per_magnetic_atom": -152}, {"order": "spins opposed in 2/3 of the Mn–Mn pairs at 2.34 Å, none of the Fe–Mn pairs at 2.41 Å and 2/3 at 4.12 Å (1.1 μB on Fe)", "energy_meV_per_magnetic_atom": -126}, {"order": "spins opposed in 2/3 of the Mn–Mn pairs at 2.34 Å, half of the Fe–Mn pairs at 2.41 Å and half at 4.12 Å (2.4 μB on Fe)", "energy_meV_per_magnetic_atom": -121}, {"order": "Fe opposed to Mn (spins opposed in none of the Mn–Mn pairs at 2.34 Å, all of the Fe–Mn pairs at 2.41 Å and all at 4.12 Å) (1.5 μB on Mn and 2.5 μB on Fe)", "energy_meV_per_magnetic_atom": -32}, {"order": "parallel spins", "energy_meV_per_magnetic_atom": 0}]}, "ground_state": {"method": "r²SCAN", "program": "dft", "energy_above_hull_meV_per_atom": 144}, "notes_on_the_results": {"notes": ["By their coarse meshes of k-points, the list's energies can be several meV off.", "The polarisation is averaged over about 0.1 eV, and is negative since it favours the minority spin.", "Spins are opposed in 2/3 of the Mn–Mn pairs at 2.34 Å and in 2/3 of the Fe–Mn pairs at 2.41 Å.", "This is the lowest state found from 40 collinear starts. The list's distances and energies, per Mn or Fe atom, are from rougher runs with fewer k-points, on one structure close to the final one. With the two compared states relaxed and with the full k-points, this state lies 134 meV per Mn or Fe atom below parallel spins. The list leaves out further states, from −108 up.", "By our own fit to the orders' energies, the couplings compete. So a non-collinear order, which this search leaves out, is likely to be lower.", "In its magnetic order, a distortion strains the crystal by up to 1.3% and shifts atoms by up to 0.02 Å, which is averaged out in the structure that is given."]}}